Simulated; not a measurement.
{"formula": "Na3Gd(BO3)2", "space_group": "P2_1/c", "property": "refractive index and optical absorption", "method": {"name": "r²SCAN by independent particles, moved to HSE06's gap, without excitons, local fields, phonons or spin–orbit coupling", "program": "dft", "known_error": "We have no test on magnets, and in our tests on 54 other crystals with direct gaps over 1.2 eV, it missed the refractive index measured below the gap by 3% on average."}, "notes": ["In a magnet one shift for all transitions is crude, and those within an ion's own shell, which colour many such crystals, are missing. r²SCAN misplaces the f levels of Gd, so the transitions from or to them are unreliable.", "The remaining notes are on the crystal's structure and ground state.", "The gap in r²SCAN is typically 20 to 30% too narrow, by our tests.", "r²SCAN can choose the wrong magnetic order, or give one to a crystal that really has none."], "caution": "The crystal's structure or ground state is in some doubt; see the notes after the results.", "values": {"refractive_index_at_long_wavelengths": 1.65, "electronic_permittivity": 2.72, "refractive_index_at_589_nm": 1.67, "refractive_index_at_589_nm_by_polarisation": {"at 58° from c": 1.65, "along b": 1.67, "at 26° from a": 1.68}, "birefringence_at_long_wavelengths": 0.022, "birefringence_at_589_nm": 0.023, "abbe_number": 55, "onset_of_direct_absorption_at_1_per_μm_eV": 6.09, "onset_above_band_gap_eV": 0.45, "onset_of_direct_absorption_at_10_per_μm_eV": 6.8, "direct_absorption_at_589_nm_per_μm": 0, "efficiency_of_an_ideal_solar_cell_0.5_μm_thick_by_direct_absorption_percent": 0.0}, "structure": {"cell": {"a": 6.509, "b": 8.681, "c": 11.936, "beta": 122.56}, "sites": [["Na", "4e", 0.0779, 0.1846, 0.1034], ["Na", "4e", 0.0845, 0.0575, 0.3903], ["Na", "4e", 0.3284, 0.7332, 0.8453], ["Gd", "4e", 0.489, 0.6153, 0.6454], ["B", "4e", 0.0825, 0.1017, 0.8631], ["B", "4e", 0.3698, 0.5696, 0.1276], ["O", "4e", 0.1184, 0.6044, 0.629], ["O", "4e", 0.1247, 0.2165, 0.7978], ["O", "4e", 0.2511, 0.5187, 0.4157], ["O", "4e", 0.2881, 0.0788, 0.6184], ["O", "4e", 0.3213, 0.655, 0.0193], ["O", "4e", 0.4976, 0.6367, 0.2527]], "relaxed_in": "r²SCAN", "starting_structure": "a measured one from the Crystallography Open Database"}, "ground_state": {"method": "r²SCAN", "program": "dft", "energy_above_hull_meV_per_atom": 0, "magnetic_order": "ferromagnetic", "kind_of_order_is_decided_in_this_method": false}, "notes_on_the_results": {"notes": ["Every transition is moved up by 1.14 eV, which makes the least direct gap 5.64 eV, as in HSE06. That is also its band gap.", "The transition across r²SCAN's least direct gap, at Γ, is weak: its Kane energy 2|p|²/m is 0.06 eV, as a mean over polarisations. The first transition at that point whose mean Kane energy is 1 eV or more lies 0.68 eV higher.", "Direct absorption that is under 1 per μm, but can still matter in a thick piece, begins at the least direct gap of 5.64 eV.", "The polarisations' onsets lie close together: their spread, from where one reaches 1 per μm to where all do, is 0.03 eV.", "Up to 13 eV, the mean ε₂, smoothed by 0.1 eV, has a peak of 3.7 at 10.4 eV.", "The onsets share the error of HSE06's gap. In our tests on crystals other than halides to which it gave 4 to 6 eV, HSE06 missed 14 measured band gaps by 0.4 eV on average, nearly always too narrow, and 28 edges of absorption by as much, either way.", "The remaining notes are on the crystal's structure and ground state.", "The magnetic order is undecided, since the lowest states are too close to rank with confidence."]}, "run_times": {"this_property": ["HSE06 single point with band energies (48 atoms, 12 k-points, bands at 6 k-points, spin-polarised): 55 s on 32 vCPUs (AMD EPYC).", "r²SCAN single point with independent-particle optics (48 atoms, 72 k-points, 36-point k-mesh for the optics, 365 bands, k·p interpolation between the k-points, spin-polarised): 2.4 min on 16 vCPUs (AMD EPYC).", "r²SCAN single point with independent-particle optics (48 atoms, 72 k-points, 1 k-point for the optics, 132 empty bands, spin-polarised): 2.9 min on 16 vCPUs (AMD EPYC).", "Together these used 1.9 vCPU-hours."]}}